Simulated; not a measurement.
{"formula": "Ag2GeS3", "space_group": "Cmc2_1", "property": "relaxed structure and ground state", "method": {"name": "BLYP", "program": "dft", "in_general": "The crystal is relaxed with density functional theory in a plane-wave PAW code, using BLYP, a GGA functional, with spin. DFT starts from a learned potential's guess (PET-MAD or PET-OMat) where that lies near the starting structure, and from the starting structure too where the guess goes far. A few collinear magnetic orders are tried wherever a moment survives, and the relaxation keeps the starting symmetry unless such an order lowers it. All this is at 0 K, for perfectly ordered crystals, without zero-point energy, spin–orbit coupling, a Hubbard U or long-range dispersion forces."}, "structure": {"cell": {"a": 12.3, "b": 7.209, "c": 6.704}, "sites": [["Ag", "8b", 0.1615, 0.1552, 0], ["Ge", "4a", 0, 0.3392, 0.4705], ["S", "4a", 0, 0.3585, 0.8341], ["S", "8b", 0.1536, 0.191, 0.3866]], "relaxed_in": "BLYP", "starting_structure": "a calculated one from the Materials Project", "before_relaxation": {"space_group": "Cmc2_1", "cell": {"a": 11.824, "b": 7.03, "c": 6.446}, "sites": [["Ag", "8b", 0.1554, 0.1498, 0], ["Ge", "4a", 0, 0.3392, 0.4721], ["S", "4a", 0, 0.3598, 0.8358], ["S", "8b", 0.1563, 0.1938, 0.3896]]}}, "values": {"volume_Å3_per_atom": 24.77, "density_g_per_cm3": 4.3, "formation_energy_eV_per_atom": -0.257, "band_gap_eV": 0.23, "least_direct_gap_eV": 0.39, "magnetic_order": "none"}, "notes_on_the_results": {"notes": ["Relaxed Ag₂GeS₃: space group Cmc2_1, 12 atoms in the primitive cell, 24.77 Å³ per atom, 4.30 g/cm³", "Neighbours: Ag has 4 S (2 at 2.61, 1 at 2.64 and 1 at 2.71 Å) [AgS₄ tetrahedron, angles 106 to 113°]. Ge has 4 S (2 at 2.24, 1 at 2.36 and 1 at 2.44 Å) [GeS₄ tetrahedron, angles 106 to 115°]. S1 has 2 Ge at 2.36 and 2.44 Å (116° apart) and 2 Ag at 2.71 Å. S2 has 1 Ge at 2.24 Å and 3 Ag (2 at 2.61 and 1 at 2.64 Å). The shortest Ag–Ge distance is 3.96 Å and Ag–Ag 3.97 Å.", "Formation energy: −0.257 eV per atom, from fcc Ag (space group Fm-3m), Ge (space group Fd-3m) and orthorhombic S₈ (space group Fddd).", "Magnetism: no moments survive from a start with parallel spins.", "Band gap (BLYP): 0.23 eV, indirect, from a point near k = (1, 0.25, 0) to Γ. The least direct gap is 0.39 eV, at Γ. Here k is in the reciprocal axes of the conventional cell."]}, "run_times": {"this_calculation": ["BLYP single point, 5 runs (12 atoms): from 11 s (48 k-points, light settings) to 33 s (48 k-points, spin-polarised, light settings) on 4 vCPUs (Intel Xeon), summing to 2.0 min.", "BLYP relaxation (12 atoms, 72 k-points, 9 steps): 38 s on 4 vCPUs (Intel Xeon).", "BLYP single point with band energies, 2 runs (12 atoms, 96 k-points): 18 s (bands at 16 k-points) and 41 s (bands at 93 k-points) on 4 vCPUs (Intel Xeon).", "Together these used 14 vCPU-minutes."]}}